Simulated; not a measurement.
{"formula": "PtCrHfO6", "space_group": "P4_2nm", "property": "magnetocrystalline anisotropy and orbital moments", "method": {"name": "r²SCAN with spin–orbit coupling, in the projected form, by second variation, without the spins' canting", "program": "dft", "known_error": "Our tests hardly cover such a crystal, and so don't give its error. r²SCAN has no unique form for spins that can tilt. On 60 random magnets with small cells, in the DFT code but with older PAW data and coarser k-meshes, the spin–orbit part in its multicollinear form, which we trust less, differed from the projected form's by a median of 21%, and had the other sign for 6."}, "notes": ["The anisotropy field is 2K/M, the magnetic hardness is √(K/μ₀M²), and the bound on the energy product is for a coercivity as large as that field.", "With so heavy an element, second variation can be a third off a self-consistent result.", "The anisotropy is for 0 K, and includes the dipolar energy. We haven't tested the orbital moments against measurements.", "An element's sites are numbered as they come in the structure.", "The remaining notes are on the crystal's structure and ground state.", "r²SCAN can choose the wrong magnetic order, or give one to a crystal that really has none."], "caution": "Some of these results are doubtful; see the notes after them.", "structure": {"cell": {"a": 4.626, "c": 9.236}, "sites": [["Pt", "2a", 0, 0, 0], ["Cr", "2a", 0, 0, 0.3372], ["Hf", "2a", 0, 0, 0.6685], ["O", "4c", 0.1847, 0.1847, 0.173], ["O", "4c", 0.1955, 0.1955, 0.4951], ["O", "4c", 0.2086, 0.2086, 0.8366]], "relaxed_in": "r²SCAN", "starting_structure": "a calculated one from the Alexandria database"}, "values": {"anisotropy_constant_MJ_per_m3": 0.31, "anisotropy_energy_meV_per_magnetic_atom": 0.19, "easy_axis": "c", "direction_is_clear_of_the_known_error": null, "anisotropy_field_T": 3.3, "magnetic_hardness_parameter": 2.66, "bound_on_the_energy_product_kJ_per_m3": 11, "spin_magnetisation_T": 0.24, "orbital_moments_μB": {"spins along c": {"Pt": 0.0, "Cr": -0.053, "O1": 0.004, "O3": 0.002}, "spins along a": {"Pt": 0.003, "Cr": -0.026, "O1": 0.001, "O3": 0.004}}}, "ground_state": {"method": "r²SCAN", "program": "dft", "energy_above_hull_meV_per_atom": 82, "magnetic_order": "ferromagnetic"}, "notes_on_the_results": {"notes": ["These values may be far off, even in sign, since it is an insulator whose Cr has 2 of one spin's d orbitals, and none of the other's, over 80% full.", "Spin–orbit coupling is added to the collinear state by second variation. In r²SCAN the spin moments within atomic spheres are Pt −0.04, Cr 1.80, O3 −0.05 μB. Without spin–orbit coupling, and on a rough k-mesh, the gap is about 0.1 eV.", "The easy axis comes out as c. Spins at right angles to it, along a, cost 0.193 meV per magnetic atom more, so K = 0.313 MJ/m³, to within about 0.027 from the k-points and their smearing. In our tests on insulators semilocal functionals have missed by as much as this K, so which direction is easiest is in some doubt.", "In meV per magnetic atom, the energy along a less that along c is made of +0.192 from spin–orbit coupling in second variation and +0.001 from the dipolar fields between the atoms (without a sample's shape). Half the change in each element's spin–orbit energy is Pt −0.039, Cr +0.145, Hf +0.013, O −0.004. That splits what two elements cause together equally between them, and would add up to the first part if second order were exact. Here the shares add up to +0.115, which is far from it, so they are at best a rough guide to which element causes the anisotropy.", "Orbital moments are means over a site's atoms, projected on orthogonalised (Löwdin) atomic orbitals, in second variation, and positive where parallel to the atom's spin.", "The dipolar part is summed over the spin density of the run without spin–orbit coupling. It leaves out each atom's field on itself, taking an atom to be all the points that lie nearest to it. With touching spheres as the atoms, it would be +0.000 meV per magnetic atom, in place of +0.001.", "In its projected form, r²SCAN sees the spin density only along the direction that is being tested, so a tilt of the spins away from that direction has no exchange field. Symmetry lets the spins cant when they lie along some of these directions. The projected form leaves out the energy of that canting, which can exceed the whole anisotropy, and reverse its sign. Second variation in the multicollinear form, which includes canting but can also give an ion a false anisotropy, above all one of spin ½, would make the whole energy along a less that along c −0.034 meV per magnetic atom, in place of +0.193, and a the easiest direction.", "The finest k-mesh has 1,728 points, with a smearing of 0.05 eV. The directions are compared by their free energies at that smearing. The PAW data and the cutoff, of 627 eV, are the defaults of the DFT code.", "The remaining notes are on the crystal's structure and ground state.", "Without a U, the gap in r²SCAN of a compound with moments on an open d shell can be several times too narrow."]}, "run_times": {"this_property": ["r²SCAN single point (18 atoms, 64 k-points, spin-polarised): 36 s on 4 vCPUs (Intel Xeon).", "NumPy and SciPy, dipolar sum over the spin density: 19 s on 4 vCPUs (Intel Xeon).", "r²SCAN single point with force-theorem magnetic anisotropy, continued from the converged state, 4 runs (18 atoms, 64 k-points, spin-polarised): from 1.9 min to 9.2 min (1,728-point k-mesh for the non-self-consistent bands) on 4 vCPUs (Intel Xeon), summing to 21 min.", "Together these used 87 vCPU-minutes."]}}